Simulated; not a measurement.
{"formula": "CrNiPt14", "space_group": "P4/mmm", "property": "Bader charges", "method": {"name": "r²SCAN, with Bader's analysis of the density", "program": "our DFT code", "known_error": "In our tests on over 100 crystals, our DFT code's and VASP's mean charges of an element differed by 0.01 e in the median, and by about 0.3 e at most, in perchlorates, where our DFT code's match a calculation with all the electrons."}, "notes": ["Sites are numbered by element in the order of the structure's list, and are given only where an element's atoms differ by 0.05 e or more.", "A Bader charge is not an oxidation state: in a salt it's usually smaller, and in an alloy it also counts how the atoms share the space.", "Our own script averages the atoms' charges, and gives any maximum of the density on a bond between two like atoms of a non-metal or metalloid to those atoms.", "Electrons between the atoms, as in an electride, count as an atom's unless the density has a maximum there.", "The values leave out spin–orbit coupling.", "The remaining notes are on the crystal's structure and ground state.", "r²SCAN puts the magnetic metals Cr, Fe and Co too low in energy beside many of their compounds, so one that has been made can seem unstable, most of all where that element is among its competing phases.", "r²SCAN can give a metal moments that are too large, or that the real one lacks, and can choose the wrong order."], "values": {"mean_charges_e": {"Cr": 1.22, "Ni": 0.58, "Pt": -0.13}, "charges_of_unlike_sites_e": {"Pt1": -0.02, "Pt2": -0.05, "Pt3": -0.05, "Pt4": -0.2, "Pt5": -0.15}, "mean_basin_volumes_Å3": {"Cr": 9.2, "Ni": 9.9, "Pt": 15.7}}, "structure": {"cell": {"a": 5.517, "c": 7.846}, "sites": [["Cr", "1a", 0, 0, 0], ["Ni", "1c", 0.5, 0.5, 0], ["Pt", "1b", 0, 0, 0.5], ["Pt", "1d", 0.5, 0.5, 0.5], ["Pt", "2e", 0, 0.5, 0.5], ["Pt", "2f", 0, 0.5, 0], ["Pt", "8r", 0.2503, 0.2503, 0.2414]], "relaxed_in": "r²SCAN", "starting_structure": "a calculated one from the Alexandria database"}, "ground_state": {"method": "r²SCAN", "program": "our DFT code", "energy_above_hull_meV_per_atom": 10, "magnetic_order": "antiferromagnetic"}, "run_times": {"this_property": ["Our DFT code, r²SCAN single point with Bader charges (32 atoms, 432 k-points, spin-polarised): 3.6 min on 16 vCPUs (Intel Xeon)."]}}